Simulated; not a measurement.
{"material": "Ag(111) on RuO₂(100) (rutile structure)", "family": "metal films on metallic oxides", "design": {"metal": "Ag(111)", "substrate": "RuO2(100)"}, "interface": "Ag(111) on RuO₂(100) (rutile structure)", "metal_structure": "fcc", "model": "A clean film on a clean face, at 0 K. It is strained to a common cell with at least six of its atoms to a layer, and never to a smaller one or a multiple of that, even where the two lattices match, so it usually meets the face at many different sites. The work of adhesion is the work to part them, or twice the metal's surface energy if that is less. The contact angle follows from it by the Young–Dupré equation.", "method": "r²SCAN+rVV10 with PAW at 450 eV, in the DFT code. The learned potential PET-MAD searched for the face's reconstruction and the film's placing, and DFT relaxed the lowest that it found, with the ceramic's lower half held and the film's outer layers rigid. There is no dipole correction. Each material's crystal and surface energy, and an insulator's band edges, were calculated once beforehand, and aren't among this design's timed runs.", "check_against_measurements": {"summary": "No measurement of wetting was found for these crystals, so the values are unchecked. On insulating oxides and halides, the same method's changes were 0.73 J/m² off, against 0.84 for predicting none.", "properties": {}}, "caution": "Some of these results are doubtful; see the notes after them.", "work_of_adhesion_J_per_m2": 1.15, "work_to_part_J_per_m2": 1.15, "work_to_part_before_sides_relax_J_per_m2": 1.37, "work_to_part_by_PET_MAD_J_per_m2": 0.75, "given_back_as_sides_relax_J_per_m2": {"film": 0.03, "ceramic": 0.18}, "contact_angle_degrees": 94, "metal_surface_energy_J_per_m2": 1.24, "ceramic_surface_energy_mean_of_both_faces_J_per_m2": 2.04, "first_layer_above_highest_ceramic_atom_angstrom": 1.92, "first_layer_to_nearest_ceramic_atom": {"Ag–O": {"least_angstrom": 2.22, "mean_angstrom": 2.48, "film_atoms": 10, "film_atoms_near_the_least": 8, "near_means_within_angstrom": 0.35}, "Ag–Ru": {"least_angstrom": 3.0, "mean_angstrom": 3.32, "film_atoms": 10, "film_atoms_near_the_least": 5, "near_means_within_angstrom": 0.35}}, "in_the_top_angstrom_of_a_cell_of_the_bare_face": "1 O and 1 Ru", "area_angstrom2": 69.3, "film_principal_strains": [0.0197, -0.0547], "angle_as_laid_between_film_shortest_in_plane_bond_and_face_shortest_repeat_degrees": 17.7, "k_mesh": [4, 3, 1], "crystals": ["RuO₂ is indexed in P42/mnm, with a = 4.467 Å, c = 3.104 Å, as DFT relaxed it. It started from the Crystallography Open Database's entry 9007541, which PET-MAD relaxed first."], "structure_relaxed_by_PET_MAD": {"cell_angstrom": [[-4.467, -6.208, 0.0], [8.934, -3.104, 0.0], [0.0, 0.0, 28.85]], "elements": ["O", "O", "O", "O", "O", "Ru", "Ru", "Ru", "Ru", "Ru", "O", "O", "O", "O", "O", "O", "O", "O", "O", "O", "Ru", "Ru", "Ru", "Ru", "Ru", "O", "O", "O", "O", "O", "O", "O", "O", "O", "O", "Ru", "Ru", "Ru", "Ru", "Ru", "O", "O", "O", "O", "O", "O", "O", "O", "O", "O", "Ru", "Ru", "Ru", "Ru", "Ru", "O", "O", "O", "O", "O", "Ag", "Ag", "Ag", "Ag", "Ag", "Ag", "Ag", "Ag", "Ag", "Ag", "Ag", "Ag", "Ag", "Ag", "Ag", "Ag", "Ag", "Ag", "Ag", "Ag", "Ag", "Ag", "Ag", "Ag", "Ag", "Ag", "Ag", "Ag", "Ag", "Ag", "Ag", "Ag", "Ag", "Ag", "Ag", "Ag", "Ag", "Ag", "Ag", "Ag"], "positions_angstrom": [[1.615, -6.206, 5.5], [-2.852, -6.206, 5.5], [1.615, -3.102, 5.5], [6.082, -6.206, 5.5], [6.082, -3.102, 5.5], [2.159, -4.654, 6.453], [-2.308, -4.654, 6.453], [2.159, -1.551, 6.453], [6.626, -4.654, 6.453], [2.159, -7.758, 6.453], [3.14, -6.207, 7.292], [-1.327, -6.207, 7.292], [3.14, -3.103, 7.292], [-1.327, -3.103, 7.292], [7.607, -3.103, 7.292], [0.869, -4.655, 7.823], [5.336, -7.759, 7.823], [0.869, -1.552, 7.823], [5.336, -4.655, 7.823], [0.869, -7.759, 7.823], [4.467, -6.207, 8.686], [0.0, -6.207, 8.686], [4.467, -3.104, 8.686], [-0.0, -3.104, 8.686], [4.467, -9.311, 8.686], [3.598, -4.656, 9.564], [-0.869, -4.656, 9.564], [3.598, -1.552, 9.564], [-0.869, -1.552, 9.564], [3.598, -7.76, 9.564], [1.356, -6.206, 10.081], [-3.109, -6.208, 10.082], [1.358, -3.104, 10.083], [5.825, -6.211, 10.081], [5.822, -3.106, 10.082], [2.237, -4.656, 10.954], [-2.23, -4.657, 10.956], [2.237, -1.552, 10.957], [6.703, -4.658, 10.953], [2.229, -7.758, 10.954], [3.09, -6.208, 11.835], [-1.381, -6.205, 11.848], [3.091, -3.107, 11.839], [-1.374, -3.107, 11.838], [7.552, -3.102, 11.832], [0.884, -4.662, 12.361], [5.341, -7.766, 12.35], [0.868, -1.555, 12.34], [5.345, -4.667, 12.346], [0.861, -7.756, 12.347], [4.416, -6.22, 13.144], [-0.05, -6.21, 13.164], [4.426, -3.113, 13.148], [-0.038, -3.108, 13.147], [8.88, -3.108, 13.145], [3.814, -4.682, 14.216], [-0.687, -4.635, 14.23], [3.747, -1.573, 14.164], [-0.707, -1.544, 14.152], [3.691, -7.763, 14.179], [6.375, -9.573, 16.191], [7.257, -6.795, 16.151], [3.689, -10.218, 16.282], [9.101, -8.91, 16.233], [5.518, -12.335, 16.245], [10.88, -11.094, 15.975], [11.741, -8.279, 16.185], [8.202, -11.664, 16.278], [13.549, -10.51, 16.244], [9.965, -13.898, 16.129], [5.293, -10.746, 18.619], [6.186, -7.953, 18.576], [2.601, -11.396, 18.574], [7.979, -10.116, 18.63], [8.871, -7.338, 18.616], [9.779, -12.3, 18.535], [10.668, -9.523, 18.518], [7.094, -12.921, 18.597], [12.434, -11.692, 18.587], [13.333, -8.888, 18.583], [4.192, -11.949, 20.997], [5.086, -9.155, 20.997], [5.979, -6.362, 20.997], [6.872, -11.328, 20.997], [7.766, -8.535, 20.997], [8.659, -13.501, 20.997], [9.552, -10.707, 20.997], [10.446, -7.914, 20.997], [11.339, -12.88, 20.997], [12.233, -10.086, 20.997], [6.574, -9.673, 23.35], [7.468, -6.879, 23.35], [3.894, -10.293, 23.35], [9.255, -9.052, 23.35], [5.681, -12.466, 23.35], [11.041, -11.224, 23.35], [11.935, -8.431, 23.35], [8.361, -11.845, 23.35], [13.722, -10.604, 23.35], [10.148, -14.018, 23.35]]}, "structure_relaxed_by_DFT": {"cell_angstrom": [[-4.467, -6.208, 0.0], [8.934, -3.104, 0.0], [0.0, 0.0, 28.85]], "elements": ["O", "O", "O", "O", "O", "Ru", "Ru", "Ru", "Ru", "Ru", "O", "O", "O", "O", "O", "O", "O", "O", "O", "O", "Ru", "Ru", "Ru", "Ru", "Ru", "O", "O", "O", "O", "O", "O", "O", "O", "O", "O", "Ru", "Ru", "Ru", "Ru", "Ru", "O", "O", "O", "O", "O", "O", "O", "O", "O", "O", "Ru", "Ru", "Ru", "Ru", "Ru", "O", "O", "O", "O", "O", "Ag", "Ag", "Ag", "Ag", "Ag", "Ag", "Ag", "Ag", "Ag", "Ag", "Ag", "Ag", "Ag", "Ag", "Ag", "Ag", "Ag", "Ag", "Ag", "Ag", "Ag", "Ag", "Ag", "Ag", "Ag", "Ag", "Ag", "Ag", "Ag", "Ag", "Ag", "Ag", "Ag", "Ag", "Ag", "Ag", "Ag", "Ag", "Ag", "Ag"], "positions_angstrom": [[1.615, -6.206, 5.5], [-2.852, -6.206, 5.5], [1.615, -3.102, 5.5], [6.082, -6.206, 5.5], [6.082, -3.102, 5.5], [2.159, -4.654, 6.453], [-2.308, -4.654, 6.453], [2.159, -1.551, 6.453], [6.626, -4.654, 6.453], [2.159, -7.758, 6.453], [3.14, -6.207, 7.292], [-1.327, -6.207, 7.292], [3.14, -3.103, 7.292], [-1.327, -3.103, 7.292], [7.607, -3.103, 7.292], [0.869, -4.655, 7.823], [5.336, -7.759, 7.823], [0.869, -1.552, 7.823], [5.336, -4.655, 7.823], [0.869, -7.759, 7.823], [4.467, -6.207, 8.686], [0.0, -6.207, 8.686], [4.467, -3.104, 8.686], [0.0, -3.104, 8.686], [4.467, -9.311, 8.686], [3.598, -4.656, 9.564], [-0.869, -4.656, 9.564], [3.598, -1.552, 9.564], [-0.869, -1.552, 9.564], [3.598, -7.76, 9.564], [1.35, -6.207, 10.077], [-3.114, -6.208, 10.077], [1.352, -3.106, 10.078], [5.818, -6.212, 10.078], [5.817, -3.107, 10.077], [2.24, -4.657, 10.948], [-2.228, -4.658, 10.951], [2.232, -1.554, 10.955], [6.7, -4.66, 10.95], [2.23, -7.76, 10.95], [3.111, -6.208, 11.786], [-1.362, -6.209, 11.797], [3.112, -3.108, 11.792], [-1.36, -3.104, 11.796], [7.574, -3.105, 11.783], [0.922, -4.661, 12.362], [5.38, -7.768, 12.359], [0.891, -1.556, 12.344], [5.371, -4.66, 12.352], [0.895, -7.758, 12.35], [4.412, -6.225, 13.14], [-0.053, -6.206, 13.15], [4.423, -3.105, 13.151], [-0.042, -3.117, 13.146], [8.872, -3.102, 13.145], [3.741, -4.684, 14.131], [-0.781, -4.653, 14.154], [3.653, -1.558, 14.075], [-0.778, -1.544, 14.06], [3.608, -7.766, 14.125], [6.388, -9.572, 16.016], [7.272, -6.765, 16.079], [3.709, -10.19, 16.183], [9.101, -8.907, 16.119], [5.526, -12.328, 16.108], [10.875, -11.097, 15.852], [11.728, -8.291, 16.104], [8.216, -11.68, 16.173], [13.574, -10.492, 16.117], [9.972, -13.889, 15.973], [5.312, -10.744, 18.459], [6.199, -7.963, 18.427], [2.613, -11.392, 18.447], [7.99, -10.107, 18.48], [8.886, -7.33, 18.47], [9.797, -12.301, 18.39], [10.677, -9.528, 18.397], [7.109, -12.916, 18.468], [12.45, -11.681, 18.456], [13.348, -8.884, 18.436], [4.178, -11.941, 20.816], [5.071, -9.147, 20.816], [5.965, -6.354, 20.816], [6.858, -11.32, 20.816], [7.751, -8.526, 20.816], [8.645, -13.492, 20.816], [9.538, -10.699, 20.816], [10.432, -7.906, 20.816], [11.325, -12.872, 20.816], [12.218, -10.078, 20.816], [6.56, -9.664, 23.169], [7.454, -6.871, 23.169], [3.88, -10.285, 23.169], [9.24, -9.044, 23.169], [5.667, -12.458, 23.169], [11.027, -11.216, 23.169], [11.92, -8.423, 23.169], [8.347, -11.837, 23.169], [13.707, -10.596, 23.169], [10.134, -14.01, 23.169]]}, "notes_on_the_results": {"known_limit": "There is no Hubbard U, and no spin unless the metal is a magnet, so the oxide's metal ions at the cut face may be poorly described. "}, "run_times": ["search of a film's placings with PET-MAD (100 atoms): 34 s on 16 vCPUs (AMD EPYC).", "r²SCAN+rVV10 relaxation of a slab, 5 runs (40 to 100 atoms): 50 to 562 s each on 16 vCPUs (AMD EPYC, Intel Xeon)."]}